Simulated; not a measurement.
{"formula": "Ca2Pt3Ge", "space_group": "R-3m", "property": "band gap", "method": {"name": "HSE06, without phonons or spin–orbit coupling", "program": "dft", "known_error": "In our tests HSE06 closed several narrow gaps, of up to 0.3 eV, and an optical one of 0.75 eV. A zero can also be false where the real crystal has a lower symmetry."}, "values": {"band_gap_eV": 0.0, "band_gap_with_spin_orbit_eV": null}, "structure": {"cell": {"a": 5.578, "c": 12.335}, "sites": [["Ca", "6c", 0, 0, 0.3746], ["Pt", "9d", 0.5, 0, 0.5], ["Ge", "3a", 0, 0, 0]], "relaxed_in": "r²SCAN", "starting_structure": "a calculated one from the Alexandria database"}, "ground_state": {"method": "r²SCAN", "program": "dft", "energy_above_hull_meV_per_atom": 5, "band_gap_eV": 0.0, "band_gap_with_spin_orbit_eV": 0.0, "magnetic_order": "none"}, "notes_on_the_results": {"notes": ["HSE06 with spin–orbit coupling wasn't run, since so plain a metal would have no gap with it either."]}, "run_times": {"this_property": ["HSE06 single point with band energies (6 atoms, 5×5×5 k-mesh, bands at 10 k-points): 18 s on 16 vCPUs (AMD EPYC)."]}}